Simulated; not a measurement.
{"material": "amorphous Ge₂₅Si₂₅Te₂₈Se₂₂", "family": "selector and phase-change alloys", "design": {"base": "Te", "second": "Se", "second_percent": 22, "third": "Ge", "third_percent": 25, "fourth": "Si", "fourth_percent": 25}, "nominal_atomic_percent": {"Ge": 25.0, "Se": 22.0, "Si": 25.0, "Te": 28.0}, "method": "One cell of this glass, which learned potentials quenched from the melt and DFT then relaxed. One cell's values scatter about the glass's. The melts were cooled under a load, which was chosen to bring six trial glasses near their measured densities. So fast a quench leaves more disorder than a real glass has, and the composition may really crystallise or unmix. VASP then calculated the cells in r²SCAN+rVV10 at one k-point, without spin. A cell counts as relaxed if no force is over 0.15 eV/Å. A learned potential proposes how the ions follow a strain or a field, and directions in which it slides are pinned. That can leave one cell's modulus a fifth too high. The moduli are Voigt's averages, an upper bound. Neighbours are counted within 0.4 Å of the sum of their covalent radii but not across four-membered rings, and their means are over the atoms. The mean bond length averages each kind of bond's median. The formation energy is from the elements' crystals and molecules, whose runs had their own cutoff and k-meshes, with no correction. The electrons' responses are plain r²SCAN's. The spectrum is of independent electrons on a finer mesh, with the empty bands raised by HSE06's shift. Tauc's line is fitted where α is 100,000 to 400,000 per cm. The index is at 1550 nm, from that spectrum alone. The index leaves out the defects' absorption, below the Tauc gap or under 0.25 eV in r²SCAN. A nearly gapless cell's index can be a fifth from the others'.", "check_against_measurements": {"summary": "Against measurements on chalcogenide films and glasses, this method's mean error, and its root-mean-square error in a change, were: density 3% low and 4% (32 cases, and 1 with no value); Young's modulus 14% low and 20% (32 cases); index 7% high and 11% (18 cases); dielectric constant κ 4% high and 24% (8 cases, and 2 with no value); Tauc gap 22% low and 29% (27 cases). Over amorphous materials of all sorts, they were 1% high and 2% for 50 bond lengths, and 1% high and 13% for 53 coordination numbers. Between like materials the Tauc gap did no better than predicting no change. There were too few cases to judge dielectric constant κ. No formation energy or thermal conductivity was compared.", "properties": {"density": {"bar": "met", "least_change_taken_as_resolved": "10%"}, "Young's modulus": {"bar": "missed, with an error in a change of 20%, against a bar of 13% and 44% for predicting no change", "least_change_taken_as_resolved": "22%"}, "refractive index": {"bar": "missed, with an error in a change of 11%, against a bar of 3.5% and 22% for predicting no change", "least_change_taken_as_resolved": "13%"}, "mean bond length": {"bar": "missed, with an error in a change of 2.7% among films, against a bar of 2% and 22% for predicting no change", "least_change_taken_as_resolved": "4%"}, "mean coordination number": {"bar": "missed, with an error in a change of 13% (15% among films), against a bar of 10% and 69% for predicting no change", "least_change_taken_as_resolved": "17%"}}, "failed": {"Tauc gap, between like materials": "an error in a change of 29%, against a bar of 9% and 24% for predicting no change"}}, "atoms_in_the_cell": {"Ge": 25, "Se": 22, "Si": 25, "Te": 28}, "density_g_per_cm3": 4.346, "youngs_modulus_gpa": 24.618, "mean_coordination": 3.02, "mean_bond_length_angstrom": 2.509, "formation_energy_ev_per_atom": -0.033, "bulk_modulus_gpa": 18.968, "shear_modulus_gpa": 9.589, "failures": [], "structure_from_the_learned_potential": {"cubic_cell_side_angstrom": 14.366, "positions_angstrom": {"Ge": [[3.312, 2.272, 12.489], [0.71, 6.007, 6.588], [7.516, 9.96, 7.935], [9.344, 2.803, 8.15], [9.621, 6.708, 8.947], [7.45, 1.286, 7.343], [3.216, 2.268, 6.647], [5.654, 2.571, 6.156], [1.153, 4.382, 2.65], [13.91, 6.305, 2.133], [12.234, 10.038, 3.833], [1.469, 8.661, 12.833], [9.735, 8.73, 7.339], [11.424, 9.645, 12.244], [0.615, 13.111, 8.046], [12.667, 9.718, 10.059], [0.151, 3.603, 0.155], [12.974, 2.911, 12.572], [9.728, 5.386, 14.272], [9.485, 3.331, 10.658], [7.71, 11.924, 6.024], [11.115, 10.563, 8.288], [5.136, 12.413, 0.064], [13.704, 0.809, 11.504], [12.553, 8.877, 14.303]], "Se": [[13.898, 10.836, 0.174], [2.617, 6.188, 8.128], [0.626, 2.875, 9.297], [7.842, 10.725, 11.671], [4.103, 10.42, 9.594], [12.554, 13.289, 12.46], [0.062, 0.7, 1.032], [1.853, 12.038, 2.55], [5.458, 5.7, 2.369], [11.371, 2.053, 14.207], [5.744, 9.327, 6.321], [8.238, 7.375, 4.474], [2.885, 9.07, 0.448], [9.539, 0.932, 11.052], [9.944, 12.491, 9.311], [5.866, 9.433, 2.603], [2.143, 12.783, 13.076], [12.31, 12.055, 6.744], [2.469, 3.931, 13.908], [11.075, 13.205, 1.45], [11.713, 4.181, 10.984], [8.631, 3.497, 1.518]], "Si": [[1.678, 7.503, 9.696], [9.412, 12.994, 14.208], [4.205, 10.677, 7.3], [6.984, 7.415, 2.525], [11.228, 8.726, 1.941], [7.442, 2.49, 14.045], [10.792, 13.571, 7.517], [2.772, 2.105, 8.987], [9.257, 9.348, 0.762], [7.035, 4.22, 3.091], [8.594, 0.594, 13.087], [1.178, 10.069, 1.513], [7.685, 8.422, 11.601], [12.396, 0.04, 0.043], [13.93, 0.785, 9.146], [1.968, 9.743, 9.079], [7.888, 10.46, 2.278], [5.193, 1.539, 13.796], [4.567, 12.943, 6.693], [1.471, 3.802, 5.887], [7.906, 5.198, 5.05], [1.714, 0.432, 11.96], [9.535, 10.8, 13.246], [8.206, 7.281, 0.541], [1.809, 13.55, 0.82]], "Te": [[7.569, 4.323, 12.32], [11.874, 1.489, 7.754], [6.175, 7.62, 13.399], [7.443, 12.884, 1.517], [11.863, 8.219, 5.821], [6.17, 13.995, 12.392], [0.305, 8.603, 3.392], [0.37, 11.266, 10.387], [3.074, 6.921, 11.65], [13.49, 7.233, 9.856], [10.051, 7.429, 11.761], [5.72, 12.814, 4.506], [2.733, 14.01, 9.744], [6.981, 7.398, 9.434], [6.089, 2.017, 3.647], [6.125, 13.759, 8.549], [2.592, 5.72, 4.579], [11.229, 6.196, 2.387], [1.871, 10.022, 6.574], [10.041, 4.365, 6.077], [5.991, 5.083, 6.673], [9.099, 14.29, 5.688], [9.359, 10.88, 4.218], [4.069, 0.279, 1.432], [4.472, 3.257, 10.366], [2.485, 14.249, 5.87], [14.204, 2.758, 4.302], [14.025, 6.707, 13.858]]}}, "structure_relaxed_by_dft": {"cubic_cell_side_angstrom": 14.408, "positions_angstrom": {"Ge": [[3.437, 2.28, 12.792], [0.755, 5.98, 6.495], [7.415, 10.152, 7.833], [9.427, 2.919, 7.963], [9.91, 6.854, 8.746], [7.329, 1.229, 7.921], [3.284, 2.217, 6.722], [5.756, 2.374, 6.265], [1.134, 4.134, 2.689], [13.87, 6.145, 2.029], [12.377, 10.174, 3.739], [1.473, 8.669, 12.87], [9.718, 8.913, 7.193], [11.423, 9.792, 12.259], [0.664, 13.151, 8.177], [12.674, 9.77, 10.06], [14.392, 3.558, 0.232], [13.009, 2.766, 12.643], [9.915, 5.578, 14.39], [9.749, 3.315, 10.498], [7.716, 12.044, 5.98], [11.136, 10.62, 8.267], [4.84, 12.765, 0.164], [13.842, 0.706, 11.586], [12.573, 8.979, 14.287]], "Se": [[14.08, 10.815, 0.145], [2.609, 6.138, 8.129], [0.691, 2.837, 9.363], [7.753, 10.676, 11.634], [4.007, 10.365, 9.458], [12.589, 13.242, 12.45], [14.315, 0.563, 1.129], [1.971, 11.816, 2.617], [5.573, 5.673, 2.352], [11.322, 1.83, 14.295], [5.687, 9.323, 6.246], [8.152, 7.495, 4.476], [2.876, 8.83, 0.471], [9.65, 0.96, 11.039], [10.01, 12.513, 9.423], [5.876, 9.52, 2.481], [2.118, 12.818, 13.275], [12.292, 12.201, 6.763], [2.124, 4.085, 13.694], [11.043, 12.957, 1.377], [11.886, 4.226, 11.167], [8.765, 3.598, 1.477]], "Si": [[1.603, 7.451, 9.65], [9.338, 13.093, 14.178], [4.049, 10.611, 7.15], [6.993, 7.49, 2.476], [11.234, 8.905, 1.885], [7.71, 2.667, 13.894], [10.804, 13.68, 7.654], [2.85, 2.034, 9.087], [9.245, 9.491, 0.707], [7.17, 4.199, 3.113], [9.281, 0.964, 13.269], [1.223, 9.93, 1.54], [7.794, 8.354, 11.531], [12.424, 14.186, 0.074], [14.008, 0.781, 9.211], [1.871, 9.685, 9.023], [7.875, 10.631, 2.208], [5.456, 1.721, 14.163], [4.429, 12.87, 6.644], [1.482, 3.724, 5.971], [7.976, 5.294, 5.076], [1.82, 0.442, 12.158], [9.447, 10.888, 13.181], [8.248, 7.387, 0.508], [1.745, 13.499, 1.053]], "Te": [[7.917, 4.431, 12.054], [11.958, 1.53, 7.832], [6.261, 7.508, 13.344], [7.391, 13.037, 1.451], [11.975, 8.431, 5.793], [5.97, 14.215, 12.549], [0.207, 8.473, 3.347], [0.387, 11.218, 10.454], [3.081, 6.991, 11.59], [13.446, 7.251, 9.826], [10.182, 7.509, 11.872], [5.69, 12.926, 4.505], [2.771, 13.997, 9.907], [7.177, 7.279, 9.347], [6.256, 1.975, 3.703], [5.963, 13.406, 8.573], [2.66, 5.534, 4.502], [11.182, 6.384, 2.435], [1.676, 9.927, 6.509], [10.154, 5.114, 6.434], [6.031, 4.963, 6.645], [8.998, 0.059, 5.995], [9.364, 11.001, 4.161], [3.708, 0.562, 1.574], [4.503, 3.198, 10.505], [2.377, 14.278, 5.929], [14.257, 2.573, 4.437], [13.908, 6.743, 13.821]]}}, "run_times": ["melt and quench on a learned NEP in LAMMPS, and an anneal on PET-MAD-S 1.6, 6 runs (100 atoms): 867 to 1,205 s each on 4 vCPUs (AMD EPYC).", "r²SCAN+rVV10 relaxation in VASP, 6 runs (100 atoms): 418 to 1,793 s each on 16 vCPUs (AMD EPYC, Intel Xeon).", "r²SCAN response to a field in VASP, 4 runs (100 atoms): 2,357 to 2,981 s each on 16 vCPUs (AMD EPYC, Intel Xeon).", "r²SCAN+rVV10 force constants in VASP, 4 runs (100 atoms): 427 to 634 s each on 16 vCPUs (AMD EPYC, Intel Xeon).", "r²SCAN+rVV10 elastic constants in VASP, 6 runs (100 atoms): 756 to 1,161 s each on 16 vCPUs (AMD EPYC, Intel Xeon).", "HSE06 levels in VASP, 4 runs (100 atoms): 121 to 192 s each on 16 vCPUs (AMD EPYC, Intel Xeon).", "r²SCAN optical spectrum in VASP, 4 runs (100 atoms): 297 to 700 s each on 16 vCPUs (AMD EPYC, Intel Xeon)."]}